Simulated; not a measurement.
{"formula": "PbYbF6", "space_group": "C2/m", "property": "orbital make-up of the electronic states", "method": {"name": "r²SCAN, with Löwdin's projections of the states", "program": "our DFT code", "known_error": "In our tests on 61 crystals, our DFT code and VASP agreed within 0.05 eV on a centre and 1 point on a share nine times in ten, but another choice of orbitals often changes a share by 10 to 60% of itself, and typically moves a centre by 0.1 eV, or by 0.3 for an early metal's d and 0.7 for a metal's p."}, "notes": ["Our DFT code projects the states on free atoms' orbitals, made orthogonal by Löwdin's method, and our own script averages over energy, so counts and shares are approximate.", "The values leave out spin–orbit coupling.", "The remaining notes are on the crystal's structure and ground state.", "r²SCAN binds trivalent Yb too weakly, by about 0.6 eV for each Yb atom beyond its usual error, and divalent YbCl₂ by 0.4, in our tests against measurement. It also puts Yb's filled 4f levels too high, which narrows the gap of a compound of divalent Yb or closes it.", "Beside the open 4f shell of trivalent Ce, Eu or Yb, the gap in r²SCAN usually opens at the 4f levels, and was 4 to 8 times too narrow in our tests on five oxides.", "With spin–orbit coupling a gap in r²SCAN is usually too narrow, so it needn't be nearer the real one than the gap without.", "r²SCAN can choose the wrong magnetic order, or give one to a crystal that really has none."], "caution": "The crystal's structure or ground state is in some doubt; see the notes after the results.", "values": {"filled_shells": null, "shares_of_the_band_edges_percent": null}, "structure": {"cell": {"a": 10.18, "b": 6.125, "c": 10.651, "beta": 109.58}, "sites": [["Pb", "2a", 0, 0, 0], ["Pb", "2d", 0, 0.5, 0.5], ["Yb", "4i", 0.2449, 0, 0.7543], ["F", "4i", 0.1691, 0, 0.9323], ["F", "4i", 0.3125, 0, 0.5935], ["F", "8j", 0.0989, 0.247, 0.132], ["F", "8j", 0.1037, 0.2473, 0.683]], "relaxed_in": "r²SCAN", "starting_structure": "a calculated one from the Open Quantum Materials Database"}, "ground_state": {"method": "r²SCAN", "program": "our DFT code", "energy_above_hull_meV_per_atom": 128, "magnetic_order": "ferromagnetic", "kind_of_order_is_decided_in_this_method": false}, "notes_on_the_results": {"notes": ["A run for this analysis departs from the ground state's: the gap between the same k-points is 1.04 eV in place of 0.81. So one of the two isn't converged, or they are in different states. For that reason its figures, which follow, don't count as the crystal's values. Filled states per atom, of the shells that this analysis covers, with their centre, and in brackets their mean energies around the 10% and the 90% mark: Pb 6s, 1.3 electrons at −5.52 eV (−8.64 to −0.06); Pb 6p, 0.6 electrons at −4.44 eV (−5.72 to −2.80); Yb 5d, 0.9 electrons at −3.33 eV (−4.75 to −1.96); Yb 4f, 12.9 electrons at −1.24 eV (−2.62 to −0.23); F 2p, 5.5 electrons at −3.18 eV (−5.00 to −1.85). Energies are from the valence-band top, and states are counted down to −12 eV, or −17 for Pb 6s. A shell may have gaps between its marks, and a little weight in a distant band can pull either one far out. The d shell of Yb is wide enough to take in part of its neighbours' states, so its count can be too high.", "A run for this analysis departs from the ground state's: the gap between the same k-points is 1.04 eV in place of 0.81. So one of the two isn't converged, or they are in different states. For that reason its figures, which follow, don't count as the crystal's values. States within 0.3 eV of the valence-band top: 68% Yb 4f, 19% F 2p, 9% Pb 6s and 1% Yb 5d. The highest filled state itself is 38% Yb 4f, 36% F 2p, 20% Pb 6s and 3% Yb 5d. The d shell of Yb is wide enough to take in part of its neighbours' states, so its share can be too high. States within 0.3 eV of the conduction-band bottom: 94% Yb 4f, 5% F 2p and 1% Pb 6s. The lowest empty state itself is 96% Yb 4f and 4% F 2p. The analysis covers only Pb 6s, Pb 6p, Yb 5d, Yb 4f and F 2p, so any other shell, such as the s of Yb, counts among the other orbitals, however large its part. The other spin's edge lies 0.20 eV below the top and 0.59 eV above the bottom. The top and the bottom have the same spin.", "The remaining notes are on the crystal's structure and ground state.", "The crystal's relaxation began in space group Fm-3m with 8 atoms in the primitive cell, and didn't keep that symmetry.", "The magnetic order is undecided, since the lowest states are too close to rank with confidence.", "The gap depends on the order: in r²SCAN and on the same k-points, another state, with opposed spins and no net moment, has a gap that is 0.13 eV wider."]}, "run_times": {"this_property": ["Our DFT code, r²SCAN single point with density of states, 2 runs (32 atoms, 600-point k-mesh for the density of states, spin-polarised): 8.2 min (75 k-points) and 17 min (196 k-points) on 16 vCPUs (Intel Xeon)."]}}